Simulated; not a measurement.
{"formula": "SrPd2Au10", "space_group": "Fmmm", "property": "plasma frequency and Fermi velocity", "method": {"name": "r²SCAN", "program": "The DFT code and BoltzTraP2 26.3.1", "known_error": "In our tests on 28 metals, its plasma frequencies missed the measured ones by 13% in the median and were mostly too high, most of all in the magnets Fe and FeSn, at 1.7 and 2.6 times the measured."}, "notes": ["BoltzTraP2 interpolated the bands from 2835 irreducible k-points. The sums over the Fermi surface are at 300 K, without spin–orbit coupling. The plasma frequency is Drude's, unscreened. All electrons are taken to have one mean free path λ, which isn't calculated. Correlations that make electrons heavier are left out."], "structure": {"cell": {"a": 5.671, "b": 13.171, "c": 13.167}, "sites": [["Sr", "4a", 0, 0, 0], ["Pd", "8d", 0.25, 0, 0.25], ["Au", "8e", 0.25, 0.25, 0], ["Au", "16m", 0, 0.1079, 0.3895], ["Au", "16m", 0, 0.1695, 0.1759]], "relaxed_in": "r²SCAN", "starting_structure": "a calculated one from the Alexandria database"}, "values": {"plasma_frequency_eV": 4.79, "rms_fermi_velocity_1e5_m_per_s": 7.46, "resistivity_times_mean_free_path_1e-16_ohm_m2": 17.0, "lowest_plasma_frequency_eV": 4.15, "highest_plasma_frequency_eV": 5.17, "resistivity_times_mean_free_path_along_best_axis_1e-16_ohm_m2": 15.1, "resistivity_times_mean_free_path_along_worst_axis_1e-16_ohm_m2": 20.5}, "ground_state": {"method": "r²SCAN", "program": "dft", "energy_above_hull_meV_per_atom": 26, "magnetic_order": "none"}, "notes_on_the_results": {"notes": ["The plasma frequency is 5.17 eV along b, 4.99 along c and 4.15 along a, with a root mean square of 4.79. On their own k-mesh, these sums have 0.30 states per eV and atom at the Fermi level.", "The resistivity times λ is 15.1 × 10⁻¹⁶ Ω m² along b, 16.3 along c and 20.5 along a, with a harmonic mean of 17.0."]}, "run_times": {"this_property": ["r²SCAN single point with band energies, 13 runs (13 atoms, 180 k-points): from 10 s (bands at 69 k-points) to 79 s (bands at 708 k-points) on 16 vCPUs, summing to 8.2 min.", "BoltzTraP2, band interpolation and Boltzmann transport, 5 runs (13 atoms, 6 bands): from 6 s (69 irreducible k-points) to 47 s (2,835 irreducible k-points) on 4 vCPUs (Intel Xeon), summing to 80 s.", "Together these used 2.3 vCPU-hours."]}}